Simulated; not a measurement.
{"subject": "Diffusion of one Ir adatom at an A step (with a square microfacet) of fcc Co(111)", "series": ["Adatoms at an A step (with a square microfacet) of fcc Co(111), in which the adatom changes", "Ir adatoms at an A step (with a square microfacet) of metals' close-packed faces, in which the substrate's metal changes"], "substrate": "The cell has Co₈₀ and one adatom, in 10.06 × 10.37 Å at 90°, and is 24.0 Å high. It was cut from the fcc crystal (a = 3.557 Å in RPBE), with close-packed rows along x, and its lowest 40 atoms are held. The slab is the vicinal (3 2 2) face, whose straight steps have no kinks and lie only four or five rows apart. In RPBE the slab's moments of over 0.3 μB are all parallel. The clean slab was relaxed in each semilocal method, also from one random shake, which found nothing lower by over 0.02 eV. No other reconstruction was tried, whatever the real face does.", "method": {"RPBE": "Plane-wave PAW in the DFT code, with a cutoff of 420 eV (the middle of a smooth one), 3 × 3 k-points centred on Γ, Gaussian smearing of 0.15 eV extrapolated to zero, and a dipole correction. Spin is collinear, with a free moment. Each site and saddle is converged to 0.03 eV/Å on DFT's own forces, and each saddle's DFT curvature along its path is negative or nearly zero, unless a doubt says otherwise. Forces had an SCF tolerance of 1e-6 eV an atom, which is looser than the default. Each energy had the default, and the program's search for lower electronic states. In a magnetic slab that search keeps the order of the slab's moments.", "r²SCAN+rVV10": "Converged in the same way at its own lattice constant (-1.5%), with a cutoff of 570 eV. RPBE's points didn't give its barriers, so it had a search of its own, from those paths.", "search": "The learned potential PET-OMat-S v1.0.0, corrected to this case's 130 RPBE points, proposed the structures. From 17 unlike places it found 6 sites and traced 5 paths between sites, and 4 exchanges with one surface atom, of which DFT followed the lowest if it came within about 0.6 eV of the hops. Every energy here is DFT's, but which sites a saddle joins, and the stability of each point in other directions, rest on that corrected potential.", "left_out": "The energies have no zero-point or thermal part, and no spin–orbit coupling. The cell is neutral, and the surface has no defects but those named."}, "known_errors": ["Against 5 measured barriers along steps, r²SCAN+rVV10's median error is 35% (0.27 eV), and against 10 measured Ehrlich–Schwoebel barriers it is 0.15 eV (120% of their mean size), with 0.68 eV the worst. PBEsol's are 39% and 136%, and RPBE's 30% and 98%. Always guessing the median measured value would err by 18% and 0.05 eV (44%), so both miss our marks. It was noticed afterwards that one measured descent probably counts from a trap at the step's brink. Counted so, r²SCAN+rVV10's median error falls to 0.10 eV (85%), which still misses. Real steps have kinks, at which descent can be easier. On flat faces, mostly of metals, r²SCAN+rVV10's barriers have a median error of 26% against 87 measurements, which misses our mark of 20%.", "Against 26 measured adsorption energies of metal atoms, nearly all on metals, r²SCAN+rVV10's median error is 26% (0.53 eV; always guessing the measured median gives 15%), and it binds too strongly in 21. That misses our mark of 10%.", "A harder search from other starts, begun on another potential, was made for 7 random cases of this sort (1 slower one had not ended, and may do worse). It changed none of 27 barriers by over 0.03 eV, and 1 more had a value in only one of the searches. Rearranged structures are only met by chance, and it met one over 0.1 eV below the usual search's lowest in none of those cases.", "In 4 random cases at steps, one more layer with a finer k-mesh and more vacuum changed barriers by a mean of 0.02 eV (4% of their mean size) and at most 0.05 eV, and adsorption energies by a mean of 0.01 eV (1% or less of their mean size) and at most 0.01 eV. It changed one case's Ehrlich–Schwoebel barriers by more, from +0.09 to -0.06 eV by a hop, and from -0.07 to -0.16 by exchange. Wider terraces weren't tried. "], "meanings": "An adsorption energy is from the clean slab and the free atom, and is negative where the atom binds. The terrace's hop runs along the step, between the first and second rows behind the edge's own. A barrier for descending counts from the lowest site at the brink, or from the terrace's if the brink has none. An Ehrlich–Schwoebel barrier is the descent's saddle less that of the terrace's hop. In an exchange the adatom takes the place of an atom of the edge, and pushes it out to the step's foot. Exchange on the terrace and along the foot isn't covered, though on some (100) faces it is the terrace's easier move.", "energies_eV": {"barrier for hopping on the terrace": {"RPBE": 0.111, "r²SCAN+rVV10": 0.04}, "barrier for hopping along the step's foot": {"RPBE": 0.416, "r²SCAN+rVV10": 0.466}, "barrier for descending by a hop": {"RPBE": 0.985, "r²SCAN+rVV10": 1.292}, "Ehrlich–Schwoebel barrier, by a hop": {"RPBE": 0.861, "r²SCAN+rVV10": 1.264}, "barrier for descending by exchange": {"RPBE": 0.022, "r²SCAN+rVV10": 0.075}, "Ehrlich–Schwoebel barrier, by exchange": {"RPBE": -0.102, "r²SCAN+rVV10": 0.047}, "energy at the step's foot, from the terrace": {"RPBE": -0.907, "r²SCAN+rVV10": -0.875}, "adsorption energy at the step's foot": {"RPBE": -5.985, "r²SCAN+rVV10": -6.87}}, "rates_per_second": {"about": "At 25, 100, 250 and 400 °C, for crossing one copy of that saddle from the site that its barrier counts from, by transition-state theory with no tunnelling or recrossing. Every method takes RPBE's prefactors, which treat the adatom alone, on a held slab, as a quantum harmonic oscillator. The prefactors haven't been checked against measurements, and an error of 0.1 eV in a barrier changes a rate 49-fold at 25 °C and 5.6-fold at 400 °C.", "hopping on the terrace": {"prefactor": "1.9e12, 1.9e12, 1.9e12, 1.9e12 (from vibrations of 2.2, 2.2 and 4.7 THz at the site, and 2.7 and 4.6 THz across the saddle)", "RPBE": "2.5e10, 6.0e10, 1.6e11, 2.8e11", "r²SCAN+rVV10": "4.0e11, 5.4e11, 7.8e11, 9.4e11"}, "hopping along the step's foot": {"prefactor": "2.5e12, 2.5e12, 2.5e12, 2.5e12 (from vibrations of 2.5, 2.9 and 4.0 THz at the site, and 2.8 and 4.2 THz across the saddle)", "RPBE": "2.3e5, 5.9e6, 2.4e8, 1.9e9", "r²SCAN+rVV10": "3.3e4, 1.3e6, 8.0e7, 8.0e8"}, "descending by a hop": {"prefactor": "2.1e12, 2.1e12, 2.1e12, 2.1e12 (from vibrations of 2.3, 2.4 and 4.7 THz at the site, and 2.7 and 4.5 THz across the saddle)", "RPBE": "4.6e-5, 1.0e-1, 6.7e2, 8.7e4", "r²SCAN+rVV10": "3.0e-10, 7.3e-6, 7.3e-1, 4.4e2"}, "descending by exchange": {"prefactor": "1.9e12, 1.9e12, 1.9e12, 1.9e12 (assumed to be that for hopping on the terrace, so these rates may be tenfold off or more)", "RPBE": "8.0e11, 9.5e11, 1.2e12, 1.3e12", "r²SCAN+rVV10": "1.0e11, 1.8e11, 3.6e11, 5.2e11"}}, "sites_and_saddles_in_RPBE": {"terrace site": {"nearest_neighbours_A": "2 Co at 2.35, 1 Co at 2.36", "distance_beyond_the_edge's_row_A": -2.83, "height_over_the_edge's_row_A": 1.86, "most_displaced_atom_of_the_slab": "Co, by 0.12 Å", "adatom's_Bader_charge_e": -0.46, "adatom's_Hirshfeld_moment_muB_along_the_top_layer's": 1.52, "change_in_the_work_function_eV": -0.18, "atoms_around_the_adatom_A": "Ir 0.00 0.00 0.00; Co 1.34 -1.10 -1.59; Co -1.34 -1.10 -1.59; Co 0.00 1.18 -2.05; Co 0.00 -3.12 -1.27; Co 2.52 1.08 -2.05; Co -2.52 1.08 -2.05; Co 0.00 -0.75 -3.70"}, "saddle on the terrace": {"energy_over_the_terrace_site_eV": 0.111, "nearest_neighbours_A": "1 Co at 2.32, 1 Co at 2.33, 1 Co at 2.48", "distance_beyond_the_edge's_row_A": -3.34, "height_over_the_edge's_row_A": 1.85, "most_displaced_atom_of_the_slab": "Co, by 0.19 Å", "adatom's_Bader_charge_e": -0.48, "adatom's_Hirshfeld_moment_muB_along_the_top_layer's": 1.54, "change_in_the_work_function_eV": -0.2, "adatom's_rough_share_of_the_motion_along_the_path": 0.69, "atoms_around_the_adatom_A": "Ir 0.00 0.00 0.00; Co -0.38 -1.73 -1.51; Co 1.02 0.68 -1.98; Co -1.57 0.59 -1.83; Co 2.15 -1.52 -1.45; Co -2.87 -1.58 -1.53; Co -0.32 2.72 -2.38; Co 0.93 -1.25 -3.60; Co 0.93 -3.72 -1.17; Co 3.48 0.59 -1.97; Co -0.33 0.88 -4.03; Co -1.59 -1.25 -3.61"}, "site at the brink": {"energy_over_the_terrace_site_eV": -0.013, "nearest_neighbours_A": "1 Co at 2.34, 2 Co at 2.36", "distance_beyond_the_edge's_row_A": -0.63, "height_over_the_edge's_row_A": 1.8, "most_displaced_atom_of_the_slab": "Co, by 0.15 Å", "adatom's_Bader_charge_e": -0.5, "adatom's_Hirshfeld_moment_muB_along_the_top_layer's": 1.38, "change_in_the_work_function_eV": -0.05, "atoms_around_the_adatom_A": "Ir 0.00 0.00 0.00; Co 0.00 1.21 -2.01; Co 1.36 -1.08 -1.59; Co -1.36 -1.08 -1.59; Co 2.50 1.09 -2.00; Co -2.50 1.09 -2.00; Co 0.00 -0.72 -3.65"}, "saddle of the descent by a hop": {"energy_over_the_terrace_site_eV": 0.972, "nearest_neighbours_A": "2 Co at 2.29", "distance_beyond_the_edge's_row_A": 1.0, "height_over_the_edge's_row_A": 1.58, "most_displaced_atom_of_the_slab": "Co, by 0.08 Å", "adatom's_Bader_charge_e": -0.38, "adatom's_Hirshfeld_moment_muB_along_the_top_layer's": 1.64, "change_in_the_work_function_eV": 0.0, "adatom's_rough_share_of_the_motion_along_the_path": 0.92, "atoms_around_the_adatom_A": "Ir 0.00 0.00 0.00; Co 1.33 0.70 -1.72; Co -1.33 0.70 -1.72; Co 0.00 2.76 -2.08; Co 1.26 -1.22 -3.31; Co -1.26 -1.22 -3.31; Co 0.00 0.93 -3.78"}, "saddle of the descent by exchange": {"energy_over_the_terrace_site_eV": 0.009, "nearest_neighbours_A": "2 Co at 2.33, 1 Co at 2.46", "distance_beyond_the_edge's_row_A": -0.75, "height_over_the_edge's_row_A": 1.75, "most_displaced_atom_of_the_slab": "Co, by 0.35 Å", "adatom's_Bader_charge_e": -0.52, "adatom's_Hirshfeld_moment_muB_along_the_top_layer's": 1.38, "change_in_the_work_function_eV": -0.07, "adatom's_rough_share_of_the_motion_along_the_path": 0.61, "atoms_around_the_adatom_A": "Ir 0.00 0.00 0.00; Co 0.46 1.15 -1.97; Co -1.03 -1.37 -1.58; Co 1.67 -1.06 -1.46; Co -2.03 0.94 -1.83; Co 2.94 1.02 -1.95; Co 0.41 -0.83 -3.57; Co -3.43 -1.08 -1.56; Co -0.84 3.16 -2.38"}, "site at the step's foot": {"energy_over_the_terrace_site_eV": -0.907, "nearest_neighbours_A": "2 Co at 2.45, 2 Co at 2.47, 1 Co at 2.54", "distance_beyond_the_edge's_row_A": 2.13, "height_over_the_edge's_row_A": 0.06, "most_displaced_atom_of_the_slab": "Co, by 0.07 Å", "adatom's_Bader_charge_e": -0.54, "adatom's_Hirshfeld_moment_muB_along_the_top_layer's": 1.22, "change_in_the_work_function_eV": 0.01, "atoms_around_the_adatom_A": "Ir 0.00 0.00 0.00; Co 1.31 0.18 -2.06; Co -1.31 0.18 -2.06; Co -1.28 2.06 -0.45; Co 1.28 2.06 -0.45; Co 0.00 -1.94 -1.64; Co 0.00 2.34 -2.53; Co -2.52 -1.96 -1.70; Co 2.52 -1.96 -1.70"}, "saddle along the step's foot": {"energy_over_the_terrace_site_eV": -0.491, "nearest_neighbours_A": "1 Co at 2.36, 1 Co at 2.43, 1 Co at 2.50, 1 Co at 2.51", "distance_beyond_the_edge's_row_A": 2.62, "height_over_the_edge's_row_A": -0.11, "most_displaced_atom_of_the_slab": "Co, by 0.25 Å", "adatom's_Bader_charge_e": -0.51, "adatom's_Hirshfeld_moment_muB_along_the_top_layer's": 1.35, "change_in_the_work_function_eV": -0.03, "adatom's_rough_share_of_the_motion_along_the_path": 0.81, "atoms_around_the_adatom_A": "Ir 0.00 0.00 0.00; Co -0.17 0.78 -2.22; Co 1.15 -1.45 -1.58; Co -0.16 2.46 -0.42; Co -1.42 -1.40 -1.52; Co 2.34 0.69 -1.91; Co -2.68 0.71 -1.94; Co 2.33 2.59 -0.37; Co -2.66 2.61 -0.38; Co -0.15 -3.55 -1.20; Co -0.16 -1.15 -3.73; Co 1.11 2.86 -2.46; Co -1.43 2.86 -2.47"}}, "clean_surface": {"work_function_eV": {"RPBE": 4.56, "r²SCAN+rVV10": 4.88}, "largest_Hirshfeld_moment_of_an_atom_muB": {"RPBE": 1.95, "r²SCAN+rVV10": 1.96}}, "free_atom": {"moment_muB": {"RPBE": 3.0, "r²SCAN+rVV10": 3.0}}, "run_times": ["r²SCAN+rVV10 relaxation of a bulk metal in the DFT code (1 atoms): 13 s on 8 vCPUs (AMD EPYC).", "r²SCAN+rVV10 relaxation of a clean slab (80 atoms): 780 s on 16 vCPUs (AMD EPYC).", "RPBE relaxation of a bulk metal in the DFT code (1 atoms): 6 s on 8 vCPUs (AMD EPYC).", "RPBE relaxation of a clean slab, 2 runs (80 atoms): 115 to 316 s each on 16 vCPUs (AMD EPYC, AMD EPYC 9755).", "search for sites and paths on the learned potential PET-OMat-S v1.0.0 (81 atoms): 225 s on 8 vCPUs (Intel Xeon).", "RPBE single points that steer the search in the DFT code, 8 runs (81 atoms): 83 to 296 s each on 16 vCPUs (AMD EPYC, AMD EPYC 9755, Intel Xeon).", "search for sites and paths on the learned potential PET-OMat-S v1.0.0, corrected to the DFT points so far, 15 runs (81 atoms): 182 to 500 s each on 8 vCPUs (AMD EPYC, Intel Xeon).", "RPBE points that settle a minimum, and its search for lower states, in the DFT code, 7 runs (81 atoms): 411 to 1,390 s each on 16 vCPUs (AMD EPYC, Intel Xeon, Intel Xeon 6975P-C).", "RPBE points that settle a saddle, and its search for lower states, in the DFT code, 5 runs (81 atoms): 355 to 2,397 s each on 16 vCPUs (AMD EPYC, Intel Xeon, Intel Xeon 6975P-C).", "RPBE single point of a clean slab, with the search for lower states, in the DFT code (80 atoms): 1,162 s on 16 vCPUs (Intel Xeon).", "RPBE states of a free atom in the DFT code (1 atoms): 49 s on 8 vCPUs (AMD EPYC).", "RPBE single points for the adatom's vibrations in the DFT code, 6 runs (81 atoms): 293 to 615 s each on 16 vCPUs (AMD EPYC, Intel Xeon, Intel Xeon 6975P-C).", "r²SCAN+rVV10 single point of a clean slab, with the search for lower states, in the DFT code (80 atoms): 1,129 s on 16 vCPUs (Intel Xeon 6975P-C).", "r²SCAN+rVV10 states of a free atom in the DFT code (1 atoms): 242 s on 8 vCPUs (AMD EPYC).", "r²SCAN+rVV10 points that settle a minimum, and its search for lower states, in the DFT code, 5 runs (81 atoms): 1,060 to 3,221 s each on 16 vCPUs (AMD EPYC, Intel Xeon).", "r²SCAN+rVV10 points that settle a saddle, and its search for lower states, in the DFT code, 5 runs (81 atoms): 1,396 to 12,976 s each on 16 vCPUs (AMD EPYC, AMD EPYC 9755).", "r²SCAN+rVV10 single points that steer the search in the DFT code, 3 runs (81 atoms): 330 to 547 s each on 16 vCPUs (AMD EPYC, AMD EPYC 9755).", "RPBE points that settle a saddle, and its search for lower states, in the DFT code, 4 runs (81 atoms): 64 to 234 s each on one H100.", "r²SCAN+rVV10 points that settle a saddle, and its search for lower states, in the DFT code, 3 runs (81 atoms): 137 to 237 s each on one H100.", "search for sites and paths on the learned potential PET-MAD-S v1.6.0, corrected to the DFT points so far, 3 runs (81 atoms): 327 to 1,332 s each on 8 vCPUs (AMD EPYC).", "r²SCAN+rVV10 single points that steer the search in the DFT code, 3 runs (81 atoms): 16 to 31 s each on one H100."]}